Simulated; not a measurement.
{"fragment": "RuO(acac)", "formula": "RuC5H7O3", "abbreviations": {"acac": "acetylacetonate, C5H7O2"}, "face": "Ru(10-11)", "about": "Part of a network of reactions for the thermal atomic layer deposition of Ru on itself. The slab was cut from the crystal at rev-vdW-DF2's lattice (a = 2.711, c = 4.276 Å), and is 6.5 Å thick, with its lowest 50% of atoms held. In rev-vdW-DF2 its surface energy is 10% above that of the lowest face that was tried, (0001). In rev-vdW-DF2's tests of this slab with Cl, CO and an adatom, a finer k-mesh than the energies' moved an energy of adsorption by up to 0.02 eV (1.0%), a wider cell (where the site was the same) by 0.008 eV (0.4%), and more held layers by 0.09 eV (4.8%), where the percentages are of those energies' mean size.", "method": "Plane-wave PAW DFT. rev-vdW-DF2 made the structures and vibrations, from starts that learned potentials proposed, and r²SCAN+rVV10, optB88-vdW and RPBE are single points on those structures. optB88-vdW is close kin to rev-vdW-DF2, so their agreement shows little, and RPBE has no dispersion, so it binds large fragments too weakly. A star marks what is adsorbed. Each fragment is alone in its cell on a clean face, where a film that grows is crowded and rough. Energies are electronic, with no zero-point energy unless they say so. The slab is Ru56, with its lowest 28 atoms held, in a cell of 0.93 nm² by 27.5 Å, with a dipole correction. Its k-mesh is 2×2 shifted for structures and 3×3 for energies, which are extrapolated from a Gaussian smearing of 0.2 eV. Each energy had a search for lower electronic states. rev-vdW-DF2's also tested for a magnet, and the other methods have spin only where it found one. Free molecules and solids were relaxed in rev-vdW-DF2 too, in cells and meshes of their own, and each method has one cutoff for them and the slab. Atoms count as bonded within 1.22 times the sum of their covalent radii plus 0.1 Å, and hollows of different stacking aren't told apart. Wavenumbers are with the slab held still, so by the reduced mass the stretch of a bond to one of its atoms is too low, by up to about half where that atom is much the lighter.", "search": "The learned potential PET-MAD relaxed 112 starts, which were made by docking it at random sites. It then tried 96 changes to the lowest. Another learned potential relaxed 144 more starts. DFT relaxed 5 of the proposed structures.", "known_errors": ["Against 9 binding energies of H, O and small molecules on Ru, Rh and Ir, derived from measurements, the mean absolute error was 0.33 eV (29% of the mean size) in rev-vdW-DF2, 0.49 (43%) in r²SCAN+rVV10, 0.33 (29%) in optB88-vdW and 0.29 (25%) in RPBE. In rev-vdW-DF2, all of them were too strong. RPBE's error is mostly that of NH₃ and two alkanes, which it binds too weakly or not at all. In rev-vdW-DF2, 7 differences between them of over 0.2 eV (0.61 on average) were 25% off, and 100% had the right sign. So rev-vdW-DF2 missed our pass mark (0.2 eV and 25%, with differences under 50% off and 85% right in sign). Trends between faces are barely tested. No measured case had a halogen, a precursor or a large ligand, or was on Mo or a compound.", "In all 26 whole reactions that were checked against tabulated enthalpies (of metal halides, carbonyls and RuO₄), all four methods put the way from the gaseous precursor to the film too far uphill, by a mean 1.6 to 1.9 eV a molecule (47% to 57% of the mean size). Their spread doesn't show this error, and how it's shared among the steps is unknown.", "A random 75 early fragments were searched again, about three times as hard and from another seed. In rev-vdW-DF2 that found a state over 0.1 eV lower (3% of a mean formation energy) in 6 of them, by at most 0.8 eV. The larger ones among them had had about 50 to 65 starts on PET-MAD, where later ones have 112."], "first_starts_that_became_something_else_on_PET-MAD": {"RuO(CH3C(O)CC(CH3)O)* + H*": 11, "RuO* + acac*": 3, "Ru(acac)* + O*": 1}, "formation_energy_eV": {"reaction": "Ru(solid) + 5 CH4(g) + 3 H2O(g) → RuO(acac)* + 9.5 H2(g)", "rev-vdW-DF2": 3.55, "r²SCAN+rVV10": 3.85, "optB88-vdW": 3.38, "RPBE": 6.56, "range": "3.18 eV, 73% of their mean size (0.47 eV without RPBE)", "signs": "agree"}, "in_rev-vdW-DF2": {"bonded": "Ru to 4 Ru; C to 1 Ru (×3); O to 1 Ru; O to 2 Ru (×2)", "bonds_to_the_slab_Å": {"Ru1–Ru(s)": [2.46, 2.47, 2.65, 2.68], "C6–Ru(s)": [2.43], "O7–Ru(s)": [2.2], "C8–Ru(s)": [2.15], "C10–Ru(s)": [2.27], "O15–Ru(s)": [2.11, 2.29], "O16–Ru(s)": [2.04, 2.04]}, "own_bonds_Å": {"C2–C6": 1.51, "Ru1–O7": 2.13, "C6–O7": 1.36, "C6–C8": 1.45, "C8–C10": 1.44, "C10–C11": 1.51, "C10–O15": 1.38, "Ru1–O16": 1.96}, "bader_charge_e": -1.43, "bader_charges_e": {"Ru1": 0.45, "C2": 0.03, "C6": 0.48, "O7": -1.05, "C8": -0.15, "C10": 0.43, "C11": 0.03, "O15": -0.99, "O16": -0.87}, "work_function_eV": {"clean": 5.2, "with_it": 4.3}, "d_band_centre_of_the_bonded_atoms_when_clean_eV": -1.38, "largest_move_of_a_slab_atom_Å": 0.16, "wavenumbers_cm-1": "84 93 115 138 156 161 168 189 193 229 235 276 305 332 339 385 394 431 491 533 539 549 560 735 816 847 962 978 989 1000 1099 1173 1244 1260 1345 1354 1369 1404 1418 1419 1431 2895 2913 2917 2991 3005 3036 3051", "poses_and_their_eV_above_it_on_the_structures_mesh": [["Ru to 4 Ru; C to 1 Ru (×3); O to 1 Ru; O to 2 Ru (×2)", 0.0], ["Ru to 4 Ru; C to 1 Ru (×2); O to 1 Ru; O to 2 Ru", 0.02], ["Ru to 4 Ru; C to 1 Ru (×2); O to 1 Ru; O to 2 Ru", 0.06], ["Ru to 3 Ru; C to 1 Ru (×2); O to 1 Ru; O to 2 Ru", 0.32], ["Ru to 4 Ru; O to 1 Ru; O to 2 Ru", 0.36]], "structure_Å": "Ru1 0.00 0.00 1.54; C2 4.13 -0.89 2.96; H3 4.44 0.16 2.83; H4 4.96 -1.53 2.65; H5 3.93 -1.06 4.04; C6 2.88 -1.15 2.17; O7 2.07 -0.07 2.05; C8 2.24 -2.44 2.02; H9 1.14 -2.42 2.02; C10 2.82 -3.77 2.02; C11 3.91 -4.24 2.94; H12 3.53 -4.28 3.97; H13 4.25 -5.24 2.64; H14 4.79 -3.57 2.92; O15 1.91 -4.75 1.67; O16 -1.95 0.02 1.66; Ru(s) 0.81 1.47 -0.28; Ru(s) 0.77 -1.39 -0.34; Ru(s) -1.82 1.38 0.15; Ru(s) -1.81 -1.35 0.16; Ru(s) 3.03 0.07 0.08; Ru(s) 3.09 -2.65 0.06; Ru(s) 0.85 -4.08 -0.25; Ru(s) 3.05 -5.44 0.03"}, "run_times": ["a search for a fragment's poses with the learned potential PET-MAD (72 atoms): 573 s on 16 vCPUs (Intel Xeon).", "relaxations with a learned potential, and not DFT (72 atoms): 30 s on one shared H100.", "rev-vdW-DF2 relaxation of a slab, 6 runs (56 to 72 atoms): 27 to 355 s each on 16 vCPUs (AMD EPYC, Intel Xeon).", "rev-vdW-DF2 single point on a slab, with a search for lower electronic states, 4 runs (56 to 72 atoms): 24 to 581 s each on 16 vCPUs (AMD EPYC, Intel Xeon).", "r²SCAN+rVV10 single point on a slab, with a search for lower electronic states, 2 runs (56 to 72 atoms): 128 to 247 s each on 16 vCPUs (AMD EPYC, Intel Xeon).", "optB88-vdW single point on a slab, with a search for lower electronic states, 2 runs (56 to 72 atoms): 43 to 50 s each on 16 vCPUs (AMD EPYC).", "RPBE single point on a slab, with a search for lower electronic states, 2 runs (56 to 72 atoms): 32 to 37 s each on 16 vCPUs (AMD EPYC).", "rev-vdW-DF2 force constants of an adsorbate by finite differences in the DFT code, 3 runs (72 atoms): 389 to 1,539 s each on 16 vCPUs (AMD EPYC, Intel Xeon)."]}